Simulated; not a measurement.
{"formula": "Rb5SiO4(OH)", "space_group": "C2/m", "property": "dielectric response", "method": {"name": "r²SCAN perturbation theory, at 0 K", "program": "dft"}, "notes": ["Harmonic stretches of bonds to H lie several per cent above the real ones.", "Any group that turns in the real crystal, and would add to the static permittivity, is held here in one orientation.", "The indices and the reflectance, at normal incidence, hold well below the gap and above the vibrations, and the polarisability is by Clausius and Mossotti's relation. A single permittivity is a mean over directions, and the single index and the reflectance follow from the mean electronic permittivity. The principal indices are listed lowest first, and the birefringence is their spread.", "Tensors have x along a and y in the plane of a and b, and a Born tensor is that of the atom at its site's listed position, with a row for each direction of the field. An element's sites are numbered in the structure's order.", "The listed frequencies are harmonic, at Γ and transverse, with each degenerate set given once. Stability away from Γ wasn't calculated.", "The remaining notes are on the crystal's structure and ground state.", "The gap in r²SCAN is typically 20 to 30% too narrow, by our tests."], "values": {"static_permittivity": 8.31, "electronic_permittivity": 2.59, "ionic_permittivity": 5.72, "refractive_index": 1.61, "principal_refractive_indices": [1.607, 1.608, 1.617], "birefringence": 0.011, "reflectance_below_the_gap": 0.055, "electronic_polarisability_Å3_per_formula_unit": 18.9, "static_permittivity_tensor": [[8.12, 0, -1.07], [0, 8.03, 0], [-1.07, 0, 8.79]], "electronic_permittivity_tensor": [[2.59, 0, -0.01], [0, 2.59, 0], [-0.01, 0, 2.61]], "born_charges_e": [{"site": "Rb1", "mean": 1.19, "tensor": [[1.2, 0, 0.08], [0, 1.24, 0], [0.08, 0, 1.15]]}, {"site": "Rb2", "mean": 1.21, "tensor": [[1.19, 0, -0.01], [0, 1.15, 0], [-0.01, 0, 1.3]]}, {"site": "Rb3", "mean": 1.21, "tensor": [[1.44, 0, -0.01], [0, 1.02, 0], [-0.05, 0, 1.18]]}, {"site": "Rb4", "mean": 1.18, "tensor": [[1.1, -0.23, 0.04], [-0.22, 1.23, -0.01], [0.04, 0, 1.2]]}, {"site": "H", "mean": 0.23, "tensor": [[0.3, 0, 0], [0, -0.03, 0], [0, 0, 0.41]]}, {"site": "Si", "mean": 2.63, "tensor": [[2.67, 0, -0.04], [0, 2.59, 0], [0.02, 0, 2.63]]}, {"site": "O1", "mean": -1.39, "tensor": [[-1.53, 0, 0.03], [0, -1.08, 0], [0.04, 0, -1.56]]}, {"site": "O2", "mean": -1.84, "tensor": [[-2.4, 0, -0.09], [0, -1.56, 0], [-0.05, 0, -1.56]]}, {"site": "O3", "mean": -1.86, "tensor": [[-1.65, 0, -0.29], [0, -1.56, 0], [-0.35, 0, -2.38]]}, {"site": "O4", "mean": -1.87, "tensor": [[-1.71, -0.22, 0.12], [-0.29, -2.12, 0.35], [0.12, 0.34, -1.79]]}], "infrared_active_frequencies_cm-1": [50, 58, 60, 65, 80, 82, 93, 102, 104, 105, 107, 113, 136, 138, 143, 153, 157, 173, 188, 195, 209, 342, 372, 469, 481, 483, 506, 533, 778, 831, 841, 855, 3784], "permittivity_that_each_adds": [0.18, 0.03, 0.0, 0.24, 0.04, 0.04, 0.2, 0.05, 0.11, 0.05, 0.09, 0.04, 1.13, 0.97, 0.58, 0.16, 0.65, 0.0, 0.53, 0.14, 0.05, 0.0, 0.0, 0.1, 0.03, 0.03, 0.02, 0.02, 0.0, 0.08, 0.07, 0.07, 0.0], "other_optical_frequencies_cm-1": [37, 48, 56, 63, 68, 80, 81, 89, 90, 92, 98, 100, 105, 111, 116, 137, 145, 156, 166, 170, 171, 209, 209, 212, 344, 358, 456, 483, 488, 491, 549, 778, 829, 847, 885, 3785], "highest_polar_longitudinal_frequency_cm-1": 3784}, "structure": {"cell": {"a": 7.381, "b": 10.773, "c": 11.957, "beta": 106.26}, "sites": [["Rb", "4g", 0, 0.1924, 0], ["Rb", "4i", 0.2311, 0, 0.4694], ["Rb", "4i", 0.2874, 0, 0.8969], ["Rb", "8j", 0.1526, 0.2598, 0.3017], ["H", "4h", 0, 0.2879, 0.5], ["Si", "4i", 0.3294, 0, 0.1957], ["O", "4h", 0, 0.1985, 0.5], ["O", "4i", 0.1084, 0, 0.2019], ["O", "4i", 0.4783, 0, 0.3276], ["O", "8j", 0.1303, 0.3753, 0.875]], "relaxed_in": "r²SCAN", "starting_structure": "a calculated one from the Materials Project"}, "ground_state": {"method": "r²SCAN", "program": "dft", "energy_above_hull_meV_per_atom": 0, "magnetic_order": "none"}, "notes_on_the_results": {"notes": ["Of the 5.72 that the ions add to the mean permittivity, 1.13 comes from the vibration at 136 cm⁻¹ (kinetic energy 67% O and 23% Rb), 0.97 from that at 138 cm⁻¹ (59% O, 29% Rb and 12% Si) and 0.65 from that at 157 cm⁻¹ (67% O, 20% Rb and 13% Si). The lowest vibration that adds 0.1 or more is at 50 cm⁻¹ (93% Rb), and adds 0.18. The polar vibrations' mean frequency, weighted by what each adds and taken over inverse squares, is 120 cm⁻¹.", "The lowest optical vibration's kinetic energy is 80% Rb and 13% O, and the highest one's 94% H.", "The structure's symmetry forbids piezoelectricity."], "on_the_method": {"known_error": "In our tests against measurements, in r²SCAN, electronic permittivities of main-group and closed-shell compounds were typically 4% too high (65 crystals), and static ones under 20 were 4% off (85, mostly measured at room temperature), but no tested crystal was molecular or hydrogen-bonded."}}, "run_times": {"this_property": ["r²SCAN DFPT Γ-point phonons, permittivity and Born charges with their ground state (24 atoms, 24 k-points, further k-points of its own for the field's response): 49 s on 16 vCPUs (AMD EPYC)."]}}